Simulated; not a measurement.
{"formula": "RaLaNiRuO6", "space_group": "I-4", "property": "refractive index and optical absorption", "method": {"name": "r²SCAN+U by independent particles, moved to HSE06's gap, without excitons, local fields, phonons or spin–orbit coupling", "program": "dft", "known_error": "We have no test on magnets, and in our tests on 54 other crystals with direct gaps over 1.2 eV, it missed the refractive index measured below the gap by 3% on average."}, "notes": ["In a magnet one shift for all transitions is crude, and those within an ion's own shell, which colour many such crystals, are missing. Its magnetic order, with its orbitals, has less symmetry than the given structure, and so adds to any difference between polarisations. Domains, or warmth, would average that part out. r²SCAN+U misplaces the f levels of La, so the transitions from or to them are unreliable.", "Spin–orbit coupling, which is left out, may change the gap and this spectrum.", "The onsets share the error of HSE06's gap. In our tests on 44 magnetic insulators of 3d metals, HSE06 missed the measured gap, mostly an edge of absorption, by 0.7 eV on average, and was usually too wide.", "The remaining notes are on the crystal's structure and ground state.", "Nearly all the compounds of Ra from which the hull is built are copies of like elements' compounds, so a missing competing phase is likelier than usual.", "The magnetic orders were compared without spin–orbit coupling, which is strong on Ru, and can change which is lowest.", "r²SCAN+U can choose the wrong magnetic order, or give one to a crystal that really has none."], "caution": "Some of these results are doubtful; see the notes after them.", "values": {"refractive_index_at_long_wavelengths": 2.44, "electronic_permittivity": 5.94, "refractive_index_at_589_nm": 2.63, "refractive_index_at_589_nm_by_polarisation": {"across c": 2.62, "along c": 2.63}, "birefringence_at_long_wavelengths": 0.033, "birefringence_at_589_nm": 0.037, "abbe_number": null, "onset_of_direct_absorption_at_1_per_μm_eV": 2.58, "onset_above_band_gap_eV": 0.06, "onset_of_direct_absorption_at_10_per_μm_eV": 2.82, "direct_absorption_at_589_nm_per_μm": 0, "efficiency_of_an_ideal_solar_cell_0.5_μm_thick_by_direct_absorption_percent": 10.9}, "structure": {"cell": {"a": 5.628, "c": 8.135}, "sites": [["Ra", "2a", 0, 0, 0], ["La", "2b", 0, 0, 0.5], ["Ni", "2c", 0, 0.5, 0.25], ["Ru", "2d", 0, 0.5, 0.75], ["O", "4f", 0, 0.5, 0.5082], ["O", "8g", 0.2007, 0.2151, 0.73]], "relaxed_in": "r²SCAN+U (U = 2.4 eV on Ni)", "starting_structure": "a guess, made by putting other elements into another crystal's structure, with its cell estimated from like compounds, by learned potentials and a fit to DFT's volumes"}, "ground_state": {"method": "r²SCAN+U", "program": "dft", "energy_above_hull_meV_per_atom": 44, "magnetic_order": "antiferromagnetic"}, "notes_on_the_results": {"notes": ["Every transition is moved up by 1.15 eV, which makes the least direct gap 2.54 eV, as in HSE06. That is also its band gap, to within 0.02 eV.", "The transition across r²SCAN+U's least direct gap is weak: its Kane energy 2|p|²/m is 0.01 eV, as a mean over polarisations (0.02 across c and 0.00 along c). No transition at that point up to 3.0 eV higher has a mean Kane energy of 1 eV.", "The polarisations' onsets lie close together: their spread, from where one reaches 1 per μm to where all do, is 0.08 eV.", "Up to 10 eV, the mean ε₂, smoothed by 0.1 eV, has 5 peaks, of which the lowest in energy and the most prominent are 3.0 at 3.0 eV, 6.4 at 4.2 eV, 5.0 at 5.6 eV and 4.9 at 7.1 eV.", "The mean index rises by 0.2977 from 656 to 486 nm, for an Abbe number of 5.5, which doesn't count, since the crystal absorbs at or near those wavelengths.", "Sunlight (AM1.5G) offers 5.9 mA/cm² above the band gap of 2.52 eV, of which a film 500 nm thick on a mirror, with no reflection at its front, absorbs 5.3. With only the radiative loss of a perfect absorber with that gap, a film's efficiency would be 10.9%.", "The order of its spins splits polarisations that the given structure makes alike, so the spread of the onsets is unsure, and the birefringence may owe something to that order.", "HSE06 can hold up moments and open a false gap in a compound of a 4d or 5d metal that is really a metal, as many ruthenates and molybdates are.", "The remaining notes are on the crystal's structure and ground state.", "A non-collinear magnetic order, of which none was calculated, is likely to be lower.", "In its magnetic order, a distortion shifts atoms by up to 0.02 Å, which is averaged out in the structure that is given.", "The crystal has moments on Ru, which has no U, and in our tests on such compounds the gap in r²SCAN+U was typically a third of HSE06's."]}, "run_times": {"this_property": ["HSE06 single point with band energies (20 atoms, 30 k-points, bands at 7 k-points, spin-polarised): 77 s on 32 vCPUs (Intel Xeon).", "r²SCAN+U single point with independent-particle optics, 2 runs (20 atoms, 216 k-points, spin-polarised): 2.9 min (1 k-point for the optics, 80 empty bands) and 44 min (111 empty bands, k·p interpolation between the k-points) on 16 vCPUs (Intel Xeon).", "Together these used 13 vCPU-hours."]}}